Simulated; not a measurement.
{"formula": "LaPt6Ge3Si", "space_group": "P-6m2", "property": "plasma frequency and Fermi velocity", "method": {"name": "r²SCAN", "program": "The DFT code and BoltzTraP2 26.3.1", "known_error": "In our tests on 28 metals, its plasma frequencies missed the measured ones by 13% in the median and were mostly too high, most of all in the magnets Fe and FeSn, at 1.7 and 2.6 times the measured."}, "notes": ["BoltzTraP2 interpolated the bands from 252 irreducible k-points. The sums over the Fermi surface are at 300 K, without spin–orbit coupling. The plasma frequency is Drude's, unscreened. All electrons are taken to have one mean free path λ, which isn't calculated. Correlations that make electrons heavier are left out."], "values": {"plasma_frequency_eV": 2.74, "rms_fermi_velocity_1e5_m_per_s": 4.54, "resistivity_times_mean_free_path_1e-16_ohm_m2": 34.2, "lowest_plasma_frequency_eV": 2.43, "highest_plasma_frequency_eV": 3.28, "resistivity_times_mean_free_path_along_best_axis_1e-16_ohm_m2": 21.0, "resistivity_times_mean_free_path_along_worst_axis_1e-16_ohm_m2": 49.9}, "structure": {"cell": {"a": 7.239, "c": 4.036}, "sites": [["La", "1a", 0, 0, 0], ["Pt", "3j", 0.5308, 0.4692, 0], ["Pt", "3k", 0.1999, 0.8001, 0.5], ["Ge", "3k", 0.8066, 0.1934, 0.5], ["Si", "1c", "1/3", "2/3", 0]], "relaxed_in": "r²SCAN", "starting_structure": "a calculated one from the Open Quantum Materials Database"}, "ground_state": {"method": "r²SCAN", "program": "dft", "energy_above_hull_meV_per_atom": 67, "magnetic_order": "none"}, "notes_on_the_results": {"notes": ["The plasma frequency is 2.43 eV in the ab plane and 3.28 along c, with a root mean square of 2.74. On their own k-mesh, these sums have 0.23 states per eV and atom at the Fermi level.", "The resistivity times λ is 49.9 × 10⁻¹⁶ Ω m² in the ab plane and 21.0 along c, with a harmonic mean of 34.2."]}, "run_times": {"this_property": ["r²SCAN single point with band energies (11 atoms, 360 k-points, bands at 56 k-points): 35 s on 4 vCPUs (Intel Xeon).", "r²SCAN single point with band energies, 4 runs (11 atoms, 360 k-points): from 14 s (bands at 108 k-points) to 31 s (bands at 320 k-points) on 16 vCPUs (AMD EPYC), summing to 92 s.", "BoltzTraP2, band interpolation and Boltzmann transport, 3 runs (11 atoms): from 5 s (6 bands, 252 irreducible k-points) to 6 s (6 bands, 108 irreducible k-points) on 4 vCPUs (AMD EPYC), summing to 17 s.", "Together these used 28 vCPU-minutes."]}}